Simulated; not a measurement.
{"formula": "TlMnRhSe3", "space_group": "Cmcm", "property": "magnetic ground state among collinear orders", "method": {"name": "r²SCAN", "program": "dft", "known_error": "On insulators without a U in our tests, it told rightly whether a magnet has a net moment or is an antiferromagnet in 124 of 135, missed measured ordered moments by 0.4 μB on average, and gave an order to 9 of 22 that really have none. Its competing phases and elements may have used any of our builds. Put on one zero, their energies agreed within 0.13 meV per atom in nine of ten, but about one magnetic run in fifty ended in another state."}, "notes": ["The moments are spins alone, and a site's is that within a sphere whose radius is about 0.4 of its atom's shortest bond.", "The values with spin–orbit coupling rest on a further run, with no atom moved and the spins started along c. All the others leave it out."], "caution": "Some of these results are doubtful; see the notes after them.", "values": {"magnetic_order": "antiferromagnetic", "kind_of_order_is_decided_in_this_method": true, "net_moment_μB_per_formula_unit": 0.0, "site_moments_μB": {"Mn": [3.89, -3.89]}, "with_spin_orbit": {"sizes_of_spin_moments_μB": {"Mn": 3.88}}, "without_it_on_the_same_k_points": {"sizes_of_spin_moments_μB": {"Mn": 3.89}}, "list_of_orders": [{"order": "the ground state's order (spins opposed in all of the Mn–Mn pairs at 3.80 Å, all at 5.11 Å and half at 7.56 Å)", "energy_meV_per_magnetic_atom": -89}, {"order": "spins opposed in all of the Mn–Mn pairs at 3.80 Å, half at 5.11 Å and half at 7.56 Å", "energy_meV_per_magnetic_atom": -76}, {"order": "spins opposed in all of the Mn–Mn pairs at 3.80 Å, none at 5.11 Å and half at 7.56 Å", "energy_meV_per_magnetic_atom": -66}, {"order": "spins opposed in none of the Mn–Mn pairs at 3.80 Å, none at 5.11 Å and all at 7.56 Å", "energy_meV_per_magnetic_atom": -28}, {"order": "parallel spins", "energy_meV_per_magnetic_atom": 0}]}, "structure": {"cell": {"a": 3.851, "b": 14.52, "c": 9.814}, "sites": [["Tl", "4c", 0, 0.2434, 0.25], ["Mn", "4c", 0, 0.5351, 0.25], ["Rh", "4a", 0, 0, 0], ["Se", "4c", 0, 0.9319, 0.25], ["Se", "8f", 0, 0.3845, 0.5314]], "relaxed_in": "r²SCAN", "starting_structure": "a calculated one from the Open Quantum Materials Database"}, "ground_state": {"method": "r²SCAN", "program": "dft", "energy_above_hull_meV_per_atom": 77}, "notes_on_the_results": {"notes": ["By their coarse meshes of k-points, the list's energies can be several meV off.", "Spins are opposed in all of the Mn–Mn pairs at 3.85 Å and in all at 5.01 Å. The spins form alternating (112) layers, 3.0 Å apart.", "This is the lowest state found from nine collinear starts. The list's distances and energies, per Mn, are from rougher runs with fewer k-points, on the structure relaxed from parallel spins. With the two compared states relaxed and with the full k-points, this state lies 99 meV per Mn below parallel spins. The list leaves out further states, from −17.2 up.", "In its magnetic order, a distortion shifts atoms by up to 0.01 Å, which is averaged out in the structure that is given.", "The ground state's band edges weren't searched for again with spin–orbit coupling, so its gap with that may be too wide.", "Calculated moments can open a gap as narrow as this crystal's in one that is really a metal, as r²SCAN's do in TaSe₂, though a real gap may also be wider."]}}